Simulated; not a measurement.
{"formula": "ZnAlF5", "space_group": "C2/c", "property": "Bader charges", "method": {"name": "r²SCAN, with Bader's analysis of the density", "program": "our DFT code", "known_error": "In our tests on over 100 crystals, our DFT code's and VASP's mean charges of an element differed by 0.01 e in the median, and by about 0.3 e at most, in perchlorates, where our DFT code's match a calculation with all the electrons."}, "notes": ["Sites are numbered by element in the order of the structure's list, and are given only where an element's atoms differ by 0.05 e or more.", "A Bader charge is not an oxidation state: in a salt it's usually smaller, and in an alloy it also counts how the atoms share the space.", "Our own script averages the atoms' charges, and gives any maximum of the density on a bond between two like atoms of a non-metal or metalloid to those atoms.", "The remaining notes are on the crystal's structure and ground state.", "The gap of a halide in r²SCAN is typically 25 to 35% too narrow, by our tests."], "values": {"mean_charges_e": {"Zn": 1.56, "Al": 2.65, "F": -0.84}, "charges_of_unlike_sites_e": {"F1": -0.89, "F2": -0.84, "F3": -0.83}, "mean_basin_volumes_Å3": {"Zn": 9.0, "Al": 3.0, "F": 13.6}}, "structure": {"cell": {"a": 8.154, "b": 6.136, "c": 7.081, "beta": 115.64}, "sites": [["Zn", "4e", 0, 0.5063, 0.25], ["Al", "4a", 0, 0, 0], ["F", "4e", 0, 0.9592, 0.25], ["F", "8f", 0.0154, 0.2931, 0.4834], ["F", "8f", 0.2423, 0.0264, 0.1237]], "relaxed_in": "r²SCAN", "starting_structure": "a calculated one from the Alexandria database"}, "ground_state": {"method": "r²SCAN", "program": "our DFT code", "energy_above_hull_meV_per_atom": 43, "magnetic_order": "none"}, "run_times": {"this_property": ["Our DFT code, r²SCAN single point with Bader charges (14 atoms, 240 k-points): 16 s on 4 vCPUs (AMD EPYC)."]}}